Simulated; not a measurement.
{"formula": "YScMg6", "space_group": "P4/mmm", "property": "electric field gradients and quadrupole couplings", "method": {"name": "r²SCAN", "program": "dft", "known_error": "In our tests on 74 crystals, 83 quadrupole couplings of various elements lay typically 10% from the measured ones, and within 25% four times in five, though small ones can be far off."}, "notes": ["The gradients are for atoms at rest. Vzz is the tensor's principal value of largest size. A coupling is the size of eQVzz/h, for the isotope's tabulated quadrupole moment Q (Stone, IAEA, INDC(NDS)-0833, 2021). A site's number counts its element's sites in the structure's order."], "caution": "Some of these results are doubtful; see the notes after them.", "structure": {"cell": {"a": 5.086, "c": 7.259}, "sites": [["Y", "1a", 0, 0, 0], ["Sc", "1d", 0.5, 0.5, 0.5], ["Mg", "1b", 0, 0, 0.5], ["Mg", "1c", 0.5, 0.5, 0], ["Mg", "4i", 0, 0.5, 0.2608]], "relaxed_in": "r²SCAN", "starting_structure": "a calculated one from the Open Quantum Materials Database"}, "values": {"sites": {"Y": {"Vzz_1e21_V_per_m2": -0.14, "asymmetry": 0.0}, "Sc": {"Vzz_1e21_V_per_m2": 0.37, "asymmetry": 0.0, "Vzz_axis": "along c", "isotope": "45Sc", "quadrupole_coupling_size_MHz": 1.94, "highest_NQR_line_MHz": 0.416}, "Mg1": {"Vzz_1e21_V_per_m2": -0.19, "asymmetry": 0.0, "isotope": "25Mg", "quadrupole_coupling_size_MHz": 0.902, "highest_NQR_line_MHz": 0.271}, "Mg2": {"Vzz_1e21_V_per_m2": 0.24, "asymmetry": 0.0, "isotope": "25Mg", "quadrupole_coupling_size_MHz": 1.16, "highest_NQR_line_MHz": 0.348}, "Mg3": {"Vzz_1e21_V_per_m2": 0.03}}}, "ground_state": {"method": "r²SCAN", "program": "dft", "energy_above_hull_meV_per_atom": 5, "magnetic_order": "none"}, "notes_on_the_results": {"notes": ["At Y, Mg1, Mg2 and Mg3, a coarser mesh of k-points may change the gradient by up to a quarter, or by 0.04 × 10²¹ V/m² where it is small.", "At Mg3 the asymmetry comes out as 0.92, and 25Mg's coupling and highest NQR line as 0.15 and 0.04 MHz. Only Vzz is given as a value, and it shows only that the gradient is near zero, since in a metal so small a one may be mostly the k-mesh's noise.", "Where the asymmetry is near 1, Vzz's sign and axis say little."]}, "run_times": {"this_property": ["r²SCAN single point with electric field gradients (8 atoms, 2,048 k-points): 9 s on 16 vCPUs (AMD EPYC).", "r²SCAN single point with electric field gradients (8 atoms, 972 k-points): 17 s on 4 vCPUs (AMD EPYC).", "Together these used 3.5 vCPU-minutes."]}}